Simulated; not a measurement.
{"formula": "NiPt", "space_group": "Cmcm", "property": "orbital make-up of the electronic states", "method": {"name": "r²SCAN, with Löwdin's projections of the states", "program": "our DFT code", "known_error": "In our tests on 61 crystals, our DFT code and VASP agreed within 0.05 eV on a centre and 1 point on a share nine times in ten, but another choice of orbitals often changes a share by 10 to 60% of itself, and typically moves a centre by 0.1 eV, or by 0.3 for an early metal's d and 0.7 for a metal's p."}, "notes": ["Our DFT code projects the states on free atoms' orbitals, made orthogonal by Löwdin's method, and our own script averages over energy, so counts and shares are approximate.", "A shell's centre is the mean energy of the middle 80% of its filled states, over all its element's atoms, and its marks are the means around their 10% and 90% points. Its count includes its share of the bonds, so a formally empty shell has one too.", "Energies are from the Fermi level, and states are counted down to −12 eV. A shell may have gaps between its marks, so its centre is a mean and needn't be a level. Weight in a distant band can pull a mark far out, and the centre too.", "Densities of states are of both spins, and are converged to about 5%, except beside narrow peaks and in dips. Those at the Fermi level are averaged over about 0.1 eV, so beside a steep edge they take in its tail.", "The rest of the states lies in shells that aren't named, such as most elements' outer s, or in no orbital, as between the atoms. Most metals' empty p shells aren't projected on, so their neighbours' counts and shares take in part of that weight.", "These states are calculated without spin–orbit coupling, which would split Pt 5d.", "The remaining notes are on the crystal's structure and ground state.", "r²SCAN can give a metal moments that are too large, or that the real one lacks, and can choose the wrong order."], "caution": "The crystal's structure or ground state is in some doubt; see the notes after the results.", "structure": {"cell": {"a": 2.691, "b": 9.783, "c": 4.042}, "sites": [["Ni", "4c", 0, 0.0722, 0.25], ["Pt", "4c", 0, 0.3323, 0.25]], "relaxed_in": "r²SCAN", "starting_structure": "a calculated one from the Alexandria database"}, "values": {"filled_shells": {"Ni 3d": {"electrons_per_atom": 8.7, "centre_eV": -2.34, "lower_mark_eV": -4.6, "upper_mark_eV": -0.6}, "Pt 5d": {"electrons_per_atom": 9.0, "centre_eV": -3.62, "lower_mark_eV": -6.0, "upper_mark_eV": -1.0}}, "states_at_the_fermi_level_per_eV_per_atom": 0.99, "mean_states_per_eV_per_atom_in_ranges_from_the_fermi_level": {"−1.5 to 0 eV": 1.49, "−0.3 to 0 eV": 0.94, "0 to 0.3 eV": 1.0, "0 to 1.5 eV": 0.66}, "shares_at_the_fermi_level_percent": {"Ni 3d": 65, "Pt 5d": 26, "the rest": 9}, "states_at_the_fermi_level_per_eV_per_atom_of_its_element": {"Ni 3d": 1.29, "Pt 5d": 0.51}}, "ground_state": {"method": "r²SCAN", "program": "our DFT code", "energy_above_hull_meV_per_atom": 93, "magnetic_order": "ferromagnetic"}, "notes_on_the_results": {"notes": ["Within 1.5 eV of the Fermi level the density of states, per eV and atom and averaged over about 0.1 eV, is highest (2.00) at −1.25 eV. Within 1.5 eV of the Fermi level it is lowest (0.29) at the upper end of that range.", "The remaining notes are on the crystal's structure and ground state.", "The crystal lies 93 meV per atom above another structure of this formula, one from the Materials Project in space group P4/mmm."]}, "run_times": {"this_property": ["Our DFT code, r²SCAN single point with density of states (4 atoms, 1,764 k-points, 10,000-point k-mesh for the density of states, spin-polarised): 60 s on 16 vCPUs (AMD EPYC)."]}}